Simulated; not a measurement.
{"formula": "Rb2SmTmS4", "space_group": "P2/m", "property": "relaxed structure and formation energy", "method": {"name": "r²SCAN+rVV10", "program": "our DFT code"}, "notes": ["A learned potential took the relaxation's first steps, and DFT finished it. No distortion of lower symmetry was looked for, except any that an order of spins or orbitals brings, so the crystal may be unstable against one.", "The hull is built from a list of measured and predicted phases of these elements, in the same method. Most of those were relaxed by a learned potential and then loosely by DFT, which in a few left the potential's cell as it was.", "A label such as Rb1 counts that element's sites, in the structure's order.", "The formation energy is relative to bcc Rb, rhombohedral Sm, hcp Tm (taken without spin, though weak 5d moments would lower that metal by about 25 meV per atom in r²SCAN with 4f frozen) and orthorhombic S₈.", "Our list of phases has no other structure of this formula, so none was compared.", "Sm and Tm are calculated as trivalent, with their 4f electrons held in the core, so those moments and levels are left out. Their PAW files are pslibrary's, regenerated with an added f projector that was set by agreement with VASP.", "Holding 4f in the core leaves false steps in formation energy from one lanthanide to the next. The energy above the hull mostly cancels these steps. A frozen 4f shell overstates the lanthanides' contraction. In our r²SCAN tests against measured cells, insulators' volumes were typically 2% too large with Pr or Nd and 1 to 2% too small with Dy to Tm, against 0.5% too large with Y, La or Lu. Sm's empty 4f level may really lie below the conduction band, and narrow the gap. Tm's empty 4f level may really lie below the conduction band, and narrow the gap.", "The gap in r²SCAN+rVV10 is usually too narrow, unless a real 4f level lies inside it."], "values": {"formation_energy_eV_per_atom": -2.163, "energy_above_hull_meV_per_atom": 5, "band_gap_eV": 2.56, "gap_is_direct": true, "least_direct_gap_eV": 2.56, "density_g_per_cm3": 4.73, "volume_Å3_per_atom": 27.11, "magnetic_order_without_4f_moments": "none", "dimensions_of_bonding": 3, "is_polar": false, "nearest_neighbours_Å": {"Tm–S": 2.73, "Sm–S": 2.8, "Rb–S": 3.27}, "neighbours": {"Rb1": "6 S at 3.33 Å [RbS₆ octahedron, angles 75 to 105°]", "Rb2": "6 S at 3.27 Å", "Sm": "6 S (4 at 2.80 and 2 at 2.81 Å) [SmS₆ octahedron, angles 84 to 96°]", "Tm": "6 S (2 at 2.73 and 4 at 2.74 Å) [TmS₆ octahedron, angles 85 to 95°]", "S1": "1 Tm at 2.73 Å, 2 Sm at 2.80 Å and 3 Rb (2 at 3.27 and 1 at 3.33 Å)", "S2": "2 Tm at 2.74 Å, 1 Sm at 2.81 Å and 3 Rb (1 at 3.27 and 2 at 3.33 Å)"}, "lowest_mixture_of_other_formulas": [{"formula": "RbSmS2", "space_group": "R-3m", "share_of_atoms": 0.5, "formation_energy_eV_per_atom": -2.156, "structure_is_from": "the Materials Project"}, {"formula": "RbTmS2", "space_group": "R-3m", "share_of_atoms": 0.5, "formation_energy_eV_per_atom": -2.182, "structure_is_from": "the Materials Project"}], "energy_above_that_mixture_meV_per_atom": 5}, "structure": {"cell": {"a": 7.027, "b": 4.054, "c": 7.965, "beta": 107.08}, "sites": [["Rb", "1a", 0, 0, 0], ["Rb", "1e", 0.5, 0.5, 0], ["Sm", "1f", 0, 0.5, 0.5], ["Tm", "1g", 0.5, 0, 0.5], ["S", "2m", 0.2402, 0, 0.696], ["S", "2n", 0.2769, 0.5, 0.3074]], "relaxed_in": "r²SCAN+rVV10", "before_relaxation": {"source": "a calculated one from the Alexandria database", "space_group": "P2/m", "cell": {"a": 7.102, "b": 4.099, "c": 8.049, "beta": 107.07}, "sites": [["Rb", "1a", 0, 0, 0], ["Rb", "1e", 0.5, 0.5, 0], ["Sm", "1f", 0, 0.5, 0.5], ["Tm", "1g", 0.5, 0, 0.5], ["S", "2m", 0.239, 0, 0.6939], ["S", "2n", 0.2773, 0.5, 0.3092]]}}, "notes_on_the_results": {"notes": ["Through its 6 S, Sm shares edges with 2 Sm and 4 Tm. Through its 6 S, Tm shares edges with 4 Sm and 2 Tm. That count leaves out Rb.", "No moments survive from a start with parallel spins.", "The band gap is direct, at Γ."], "on_the_method": {"known_error": "On compounds with a large volume per atom in our tests, it missed measured formation enthalpies by 0.06 eV per atom and volumes by 1.7% on average. Its competing phases and elements may have used any of our builds. Put on one zero, their energies agreed within 0.13 meV per atom in nine of ten, but about one magnetic run in fifty ended in another state."}}, "run_times": {"relaxation_and_ground_state": ["The learned potential PET-OMat, first guess at the structure, which DFT may not use (8 atoms): 9 s on 4 vCPUs (AMD EPYC).", "Our DFT code, r²SCAN+rVV10 single point, 2 runs (8 atoms): 11 s (48 k-points, spin-polarised) and 31 s (168 k-points) on 4 vCPUs (Intel Xeon).", "Our DFT code, r²SCAN+rVV10 relaxation (8 atoms, 48 k-points, 5 steps): 15 s on 4 vCPUs (Intel Xeon).", "Our DFT code, r²SCAN+rVV10 single point with band energies (8 atoms, 48 k-points, bands at 98 k-points): 6 s on 16 vCPUs (Intel Xeon).", "Our DFT code, r²SCAN+rVV10 single point with band energies (8 atoms, 48 k-points, bands at 20 k-points): 11 s on 4 vCPUs (Intel Xeon).", "Together these used 6.7 vCPU-minutes."]}}